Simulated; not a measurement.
{"material": "amorphous Si₇₆C₂₄ at 2.525 g/cm³", "family": "covalent amorphous films", "design": {"base": "Si", "second": "C", "second_percent": 24, "third": null, "third_percent": 0, "fourth": null, "fourth_percent": 0, "packing": 104}, "nominal_atomic_percent": {"C": 24.0, "Si": 76.0}, "method": "One cell of this glass, which learned potentials quenched from the melt and DFT then relaxed. One cell's values scatter about the glass's. Springs hindered gas molecules from forming while it was hot, and where there is Si they also hinder any O from bonding to C or H. The density is an input. So fast a quench leaves far more dangling bonds than a real film has, and the composition may really crystallise or unmix. VASP then calculated the cells in r²SCAN+rVV10 at one k-point, without spin. A cell counts as relaxed if no force is over 0.15 eV/Å. A learned potential proposes how the ions follow a strain or a field, and directions in which it slides are pinned. That can leave one cell's modulus a fifth too high. The moduli are Voigt's averages, an upper bound. Neighbours are counted within 0.4 Å of the sum of their covalent radii but not across four-membered rings, and their means are over the atoms other than hydrogen. The mean bond length averages each kind of bond's median, and leaves out bonds to hydrogen. The formation energy is from the elements' crystals and molecules, whose runs had their own cutoff and k-meshes, with no correction. The electrons' responses are plain r²SCAN's. The spectrum is of independent electrons on a finer mesh, with the empty bands raised by HSE06's shift. The index is at 633 nm, from ε∞ in a finite field, with that spectrum's dispersion. A defect's absorption can pull a cell's index below √ε∞.", "check_against_measurements": {"summary": "Against measurements on deposited films, at their measured densities, this method's mean error, and its root-mean-square error in a change, were: Young's modulus 15% high and 31% (9 cases, and 4 with no value); index 31% high and 76% (10 cases, and 7 with no value); dielectric constant κ 4% low and 23% (13 cases, and 1 with no value). Over amorphous materials of all sorts, they were 1% high and 2% for 50 bond lengths, and 1% high and 13% for 53 coordination numbers. The index did no better than predicting no change. No formation energy or thermal conductivity was compared.", "properties": {"Young's modulus": {"bar": "missed, with an error in a change of 31%, against a bar of 22% and 143% for predicting no change", "least_change_taken_as_resolved": "37%"}, "dielectric constant κ": {"bar": "missed, with an error in a change of 23%, against a bar of 15% and 40% for predicting no change", "least_change_taken_as_resolved": "27%"}, "mean bond length": {"bar": "missed, with an error in a change of 2.7% among films, against a bar of 2% and 22% for predicting no change", "least_change_taken_as_resolved": "4%"}, "mean coordination number": {"bar": "missed, with an error in a change of 13% (15% among films), against a bar of 10% and 69% for predicting no change", "least_change_taken_as_resolved": "17%"}}, "failed": {"refractive index": "an error in a change of 76%, against a bar of 3.5% and 18% for predicting no change"}}, "atoms_in_the_cell": {"C": 24, "Si": 76}, "density_g_per_cm3": 2.525, "youngs_modulus_gpa": 167.169, "mean_coordination": 3.94, "mean_bond_length_angstrom": 2.15, "formation_energy_ev_per_atom": 0.212, "pressure_gpa": -2.257, "bulk_modulus_gpa": 94.436, "shear_modulus_gpa": 69.367, "failures": [], "structure_from_the_learned_potential": {"cubic_cell_side_angstrom": 11.68, "positions_angstrom": {"C": [[9.183, 8.999, 10.815], [11.152, 11.52, 11.41], [6.417, 8.57, 1.122], [2.239, 8.284, 5.996], [1.798, 9.714, 3.374], [11.312, 11.459, 2.738], [10.563, 8.832, 3.892], [4.536, 8.494, 3.772], [0.016, 8.86, 1.004], [3.421, 4.101, 3.875], [8.861, 10.326, 1.833], [9.298, 1.975, 3.044], [3.316, 9.576, 0.909], [6.012, 11.179, 0.298], [6.182, 10.955, 3.35], [2.638, 6.885, 2.915], [7.523, 8.439, 3.89], [0.271, 10.88, 5.647], [5.277, 9.511, 9.91], [3.364, 11.062, 5.026], [6.155, 10.09, 6.051], [9.231, 7.172, 1.567], [8.973, 11.133, 4.802], [5.736, 5.855, 2.894]], "Si": [[0.642, 2.873, 1.644], [9.049, 8.61, 2.837], [10.294, 4.182, 5.871], [3.831, 5.206, 5.416], [5.11, 1.029, 0.86], [1.848, 9.899, 5.208], [8.641, 10.427, 9.674], [9.022, 0.873, 6.069], [2.901, 11.529, 1.115], [1.718, 8.977, 11.664], [0.732, 7.132, 6.369], [1.078, 10.951, 10.495], [7.529, 2.554, 3.397], [9.963, 3.208, 1.705], [1.049, 4.888, 9.915], [4.905, 10.104, 4.56], [8.784, 2.726, 11.354], [6.045, 7.776, 2.838], [7.542, 7.2, 5.318], [0.843, 4.776, 5.906], [5.763, 1.088, 3.069], [10.266, 1.2, 8.102], [6.469, 11.017, 10.176], [2.49, 11.525, 3.437], [2.081, 1.454, 7.708], [3.784, 4.611, 7.687], [10.332, 2.199, 4.661], [10.271, 8.193, 9.402], [0.427, 0.553, 1.238], [7.993, 7.763, 0.179], [2.462, 6.672, 10.731], [2.551, 8.588, 7.845], [6.271, 1.222, 8.704], [6.96, 10.349, 1.666], [3.746, 6.783, 8.763], [11.182, 7.163, 4.414], [11.069, 7.055, 0.981], [6.015, 5.563, 4.778], [8.983, 5.405, 2.329], [6.463, 2.985, 0.326], [7.063, 6.18, 10.253], [1.511, 4.013, 3.663], [3.709, 0.932, 6.023], [9.313, 5.827, 4.646], [5.348, 11.432, 7.163], [9.8, 0.71, 10.363], [2.835, 0.91, 9.868], [3.506, 4.931, 0.296], [0.519, 9.535, 8.705], [0.115, 9.641, 2.736], [3.967, 10.403, 8.804], [6.939, 8.651, 7.051], [10.308, 9.943, 5.422], [1.604, 3.796, 7.853], [6.508, 3.355, 5.323], [0.387, 0.562, 4.284], [4.643, 2.875, 9.106], [1.948, 3.229, 11.381], [9.473, 3.463, 7.912], [0.898, 6.156, 2.754], [7.562, 2.344, 7.137], [5.048, 9.493, 0.112], [9.178, 9.241, 7.588], [5.399, 4.487, 10.672], [9.504, 0.03, 2.998], [6.869, 4.5, 2.139], [7.355, 10.247, 4.613], [3.283, 7.354, 4.718], [3.893, 5.431, 2.571], [8.965, 4.678, 9.911], [10.801, 6.067, 10.413], [4.443, 2.548, 4.446], [10.206, 9.971, 0.384], [0.387, 11.528, 7.398], [3.094, 8.685, 2.563], [5.81, 7.901, 9.002]]}}, "structure_relaxed_by_dft": {"cubic_cell_side_angstrom": 11.68, "positions_angstrom": {"C": [[9.17, 8.983, 10.82], [11.129, 11.496, 11.423], [6.414, 8.557, 1.134], [2.22, 8.265, 6.013], [1.793, 9.708, 3.379], [11.31, 11.449, 2.745], [10.561, 8.815, 3.902], [4.533, 8.484, 3.791], [0.006, 8.846, 1.02], [3.409, 4.089, 3.868], [8.856, 10.309, 1.84], [9.311, 1.984, 3.046], [3.321, 9.586, 0.926], [6.015, 11.176, 0.314], [6.173, 10.956, 3.355], [2.638, 6.886, 2.886], [7.519, 8.446, 3.905], [0.269, 10.866, 5.644], [5.28, 9.505, 9.924], [3.357, 11.052, 5.049], [6.162, 10.11, 6.074], [9.23, 7.163, 1.577], [8.977, 11.137, 4.806], [5.745, 5.853, 2.911]], "Si": [[0.656, 2.843, 1.592], [9.047, 8.603, 2.854], [10.295, 4.172, 5.874], [3.808, 5.239, 5.385], [5.094, 1.021, 0.853], [1.837, 9.881, 5.214], [8.629, 10.412, 9.666], [9.012, 0.848, 6.115], [2.898, 11.523, 1.18], [1.705, 8.983, 0.021], [0.677, 7.11, 6.364], [0.991, 10.849, 10.478], [7.526, 2.565, 3.389], [9.983, 3.22, 1.693], [1.063, 4.89, 9.871], [4.902, 10.1, 4.566], [8.767, 2.718, 11.361], [6.047, 7.778, 2.854], [7.547, 7.199, 5.333], [0.837, 4.777, 5.881], [5.764, 1.09, 3.057], [10.293, 1.182, 8.112], [6.473, 11.003, 10.2], [2.482, 11.522, 3.466], [2.086, 1.428, 7.71], [3.693, 4.733, 7.626], [10.314, 2.179, 4.687], [10.263, 8.168, 9.396], [0.425, 0.527, 1.243], [7.992, 7.773, 0.207], [2.457, 6.688, 10.728], [2.573, 8.626, 7.845], [6.175, 1.237, 8.775], [6.96, 10.332, 1.674], [3.748, 6.838, 8.769], [11.2, 7.136, 4.382], [11.072, 7.04, 0.981], [6.009, 5.569, 4.818], [8.982, 5.401, 2.341], [6.445, 3.003, 0.333], [7.114, 6.239, 10.264], [1.493, 4.001, 3.604], [3.701, 0.946, 6.023], [9.319, 5.824, 4.655], [5.337, 11.458, 7.159], [9.786, 0.693, 10.366], [2.671, 0.733, 9.879], [3.538, 4.94, 0.282], [0.504, 9.481, 8.679], [0.108, 9.624, 2.749], [3.98, 10.404, 8.813], [6.954, 8.657, 7.056], [10.307, 9.931, 5.415], [1.566, 3.759, 7.822], [6.521, 3.36, 5.322], [0.377, 0.547, 4.295], [5.122, 3.321, 8.789], [1.999, 3.234, 11.327], [9.462, 3.451, 7.913], [0.891, 6.151, 2.71], [7.516, 2.338, 7.175], [5.049, 9.491, 0.13], [9.187, 9.246, 7.586], [5.493, 4.586, 10.7], [9.501, 0.022, 2.992], [6.879, 4.502, 2.142], [7.355, 10.259, 4.617], [3.264, 7.36, 4.709], [3.911, 5.431, 2.566], [8.968, 4.675, 9.909], [10.809, 6.05, 10.412], [4.451, 2.549, 4.446], [10.188, 9.948, 0.402], [0.39, 11.489, 7.397], [3.102, 8.687, 2.577], [5.84, 7.908, 8.995]]}}, "run_times": ["melt and quenches on learned NEPs in LAMMPS, and an anneal on PET-MAD-S 1.6, 6 runs (100 atoms): 3,914 to 5,469 s each on 4 vCPUs (AMD EPYC).", "r²SCAN+rVV10 relaxation in VASP, 6 runs (100 atoms): 258 to 940 s each on 16 vCPUs (AMD EPYC, Intel Xeon).", "r²SCAN response to a field in VASP, 3 runs (100 atoms): 958 to 3,242 s each on 16 vCPUs (AMD EPYC, Intel Xeon).", "r²SCAN+rVV10 force constants in VASP, 3 runs (100 atoms): 370 to 1,051 s each on 16 vCPUs (AMD EPYC, Intel Xeon).", "r²SCAN+rVV10 elastic constants in VASP, 6 runs (100 atoms): 897 to 1,772 s each on 16 vCPUs (AMD EPYC).", "HSE06 levels in VASP, 4 runs (100 atoms): 79 to 142 s each on 16 vCPUs (AMD EPYC, Intel Xeon).", "r²SCAN optical spectrum in VASP, 4 runs (100 atoms): 421 to 785 s each on 16 vCPUs (AMD EPYC).", "r²SCAN response to a field in VASP, with no result: 103 s on 16 vCPUs (AMD EPYC)."]}